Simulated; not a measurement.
{"formula": "MnV2O6", "space_group": "C2/m", "property": "thermal expansion", "method": {"name": "the quasi-harmonic approximation to first order (Grüneisen's relation), by finite displacements in r²SCAN+U", "program": "The DFT code for the forces and stresses, with our own scripts for the phonons and their sums", "known_error": "In our test of r²SCAN on 31 insulators without moments, mostly simple and all bonded in three dimensions, which left out unsettled results, the mean coefficient near 300 K was typically 9% from the measured one, and nine in ten were within 20%."}, "notes": ["Wavevectors q are in the reciprocal axes of the conventional cell.", "The remaining notes are on the crystal's structure and ground state.", "In our tests on oxides of divalent Mn or Ni, the gap in r²SCAN with a U was mostly too narrow, by up to 1.8 eV.", "r²SCAN+U can choose the wrong magnetic order, or give one to a crystal that really has none."], "caution": "Some of these results are doubtful; see the notes after them.", "structure": {"cell": {"a": 9.326, "b": 3.505, "c": 6.743, "beta": 112.81}, "sites": [["Mn", "2a", 0, 0, 0], ["V", "4i", 0.1894, 0, 0.6487], ["O", "4i", 0.0332, 0, 0.7129], ["O", "4i", 0.3061, 0, 0.4348], ["O", "4i", 0.344, 0, 0.8838]], "relaxed_in": "r²SCAN+U (U = 1.7 eV on Mn and 1 eV on V)", "starting_structure": "a measured one from the Crystallography Open Database"}, "values": {"mean_linear_expansion_at_300_K_1e-6_per_K": null}, "ground_state": {"method": "r²SCAN+U", "program": "dft", "energy_above_hull_meV_per_atom": 0, "magnetic_order": "ferromagnetic", "kind_of_order_is_decided_in_this_method": false}, "notes_on_the_results": {"notes": ["The expansion isn't settled, since at the wavevectors that were sampled some modes change so steeply with strain that by 300 K the terms which this first-order theory leaves out are large. The mode most at fault lies at 54 cm⁻¹, with 38% of its kinetic energy on V, and has a Grüneisen parameter of 24.3. Taken at face value it gives a mean linear coefficient of 19.4 × 10⁻⁶/K. The numbers that follow may be far off, and aren't counted as results. The phonons are frozen waves at 3 special wavevectors, in supercells of up to 18 atoms, with the crystal pulled and pushed by up to 0.8%. The wavevectors were chosen from the lattice alone, since none of the learned potentials could guide the choice.", "At 300 K the mean linear coefficient is 19.4 × 10⁻⁶/K: 12.2 along a, 3.0 along b and 20.4 along c. The mean coefficient is 13.5 at 100 K and 18.1 at 200 K. By 400 K its length in one direction has changed by over 1.7%, beyond which this first-order theory isn't trusted. At face value, and if the crystal stays solid, it gives 19.8 at 400 K, 20.0 at 500 K, 20.1 at 700 K, 20.1 at 1000 K, 20.2 at 1300 K and an average of 20.0 from 300 to 1000 K, which isn't counted as a result. The modes and the stiffness are kept as at 0 K, so above 300 K a real crystal's coefficient usually rises further than these do.", "At 300 K the coefficient is the mean Grüneisen parameter, 1.17, times the heat capacity, 2.70 J/(K cm³), over three times the bulk modulus, 54.2 GPa by Reuss's bound, all at the volume that zero-point motion gives at 0 K. The first two multiply to the thermal pressure coefficient, by which the pressure rises at fixed volume: 3.16 MPa/K. The full quasi-harmonic approximation, which lets the crystal soften as it swells, runs away by 300 K. Here the full approximation takes each frequency as a straight line in the strain. In our test on seven cubic crystals, a fifth to a third of its rise over the first-order value came from that simplification.", "The lowest third of the modes, at 157 cm⁻¹ on average and with 43% of their kinetic energy on O, have a Grüneisen parameter of 2.17, and add 15.4 × 10⁻⁶/K to the mean coefficient. For the middle third (324 cm⁻¹, 82% on O) those are 0.56 and 3.4, and for the highest (690 cm⁻¹, 75% on O) 0.18 and 0.6. Each parameter may be off by 0.4 or more. Modes with a negative Grüneisen parameter cancel 5% of what the rest adds.", "In so low a symmetry the expansion's principal directions needn't be the cell's axes. The three principal coefficients are −1.8, 3.0 and 57.1 × 10⁻⁶/K at 300 K. The lowest lies at 29° to a, 90° to b and 38° to c, and the highest at 61° to a, 90° to b and 52° to c. At that rate β changes by −3.08° for each 1000 K.", "Zero-point motion changes the static crystal's volume by +0.57%, and warming to 300 K by a further +1.27%, which makes 11.50 Å³ per atom. The bulk modulus, 59.9 GPa in the static crystal, changes far more steeply with that than a crystal's usually does. So the 8.8 GPa that it comes to when warm isn't counted as a result, and the coefficients, which are divided by it, are less sure. The heat capacity at 300 K is 18.4 J/(K·mol of atoms) at constant volume, and 18.8 at constant pressure.", "The calculated modes' frequencies follow, in cm⁻¹ at the volume of 0 K, with each one's Grüneisen parameter under an even pressure in brackets. At q = (0, 0, 1/2), which stands for 25.0% of the zone: 51 (27), 75 (0.57), 99 (1.88), 102 (0.85), 121 (0.97), 159 (2.53), 182 (−0.14), 213 (1.44), 229 (1.21), 239 (2.44), 267 (0.51), 279 (1.16), 307 (0.46), 311 (−0.57), 329 (−0.44), 330 (−0.01), 348 (0.06), 402 (0.96), 449 (1.49), 501 (0.37), 511 (−0.11), 553 (−0.37), 705 (−0.10), 775 (−0.54), 834 (−0.24), 871 (−0.67), 895 (−0.39). At q = (1, 0, 1/2), which stands for 25.0% of the zone: 87 (0.99), 94 (5.44), 140 (0.38), 147 (1.35), 149 (3.76), 161 (1.61), 167 (−0.45), 196 (2.94), 206 (2.55), 244 (0.25), 251 (0.47), 270 (1.37), 275 (1.25), 308 (−0.62), 317 (1.36), 343 (0.04), 360 (0.00), 397 (0.41), 459 (1.81), 495 (0.26), 501 (−0.49), 529 (−0.56), 706 (−0.10), 821 (−0.22), 855 (−0.54), 858 (−0.45), 932 (−0.54). At q = (1/2, 1/2, 1/2), which stands for 50.0% of the zone: 119 (0.75), 133 (1.82), 143 (1.61), 160 (1.64), 172 (0.84), 190 (0.33), 191 (0.30), 205 (1.99), 221 (1.52), 232 (0.81), 248 (1.37), 268 (0.17), 342 (0.43), 361 (0.67), 373 (0.66), 386 (0.81), 417 (0.04), 417 (0.22), 449 (1.51), 486 (0.35), 495 (0.37), 735 (0.03), 763 (0.16), 771 (−0.62), 848 (−0.39), 870 (−0.04), 880 (−0.23).", "In DFT the crystal has no imaginary mode at the wavevectors that were calculated for these numbers, at the volume that it has at rest. But in the learned potential PET-OMat, which relaxes the structure in place of DFT, the crystal has an imaginary mode of 30i cm⁻¹ at rest or under a slight strain. None of the distortions that DFT tried, which a separate search in learned potentials chose and which were frozen in with nothing relaxed, lowers its energy by as much as 0.3 meV per atom. If it has a very soft mode after all, so few wavevectors miss what that adds. Left out are defects, melting and other changes of phase, and any anharmonicity beyond the modes' shift with strain. The spins are held in their order of 0 K at every temperature, so the change of volume as that order is lost, as in Invar, is left out too, as is their heat capacity. Heat's excitation of an ion's low-lying d or f levels isn't calculated, so where such levels are unequally filled the axes can be far off.", "A separate calculation of its harmonic spectrum, by frozen waves, found no imaginary mode at its own wavevectors.", "The remaining notes are on the crystal's structure and ground state.", "The magnetic order is undecided, since the lowest states are too close to rank with confidence.", "The gap depends on the order: in r²SCAN+U and on the same k-points, another state, with opposed spins and no net moment, has a gap that is 0.28 eV wider."]}, "run_times": {"this_property": ["The learned potential PET-OMat, relaxation, and quasi-harmonic phonons in supercells (9-atom unit cell): 95 s on 4 vCPUs (AMD EPYC).", "The learned potential PET-OMat, search for soft phonons and shears in small supercells, with nothing relaxed (9-atom unit cell, 6 irreducible q-points): 17 s on 4 vCPUs (AMD EPYC).", "The learned potential PET-MAD, search for soft phonons and shears in small supercells, with nothing relaxed (9-atom unit cell, 6 irreducible q-points): 37 s on 4 vCPUs (AMD EPYC).", "r²SCAN+U single point, 290 runs (spin-polarised): from 10 s (9 atoms, 450 k-points) to 96 s (18 atoms, 140 k-points) on 16 vCPUs, summing to 3.3 h.", "r²SCAN+U single point, 48 runs (9 atoms, 240 k-points, spin-polarised): 11 to 37 s each on 4 vCPUs, summing to 21 min.", "Together these used 55 vCPU-hours."]}}